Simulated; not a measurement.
{"formula": "Ba4Y2Cu7O15", "space_group": "Cmmm", "property": "Bader charges", "method": {"name": "r²SCAN, with Bader's analysis of the density", "program": "our DFT code", "known_error": "In our tests on over 100 crystals, our DFT code's and VASP's mean charges of an element differed by 0.01 e in the median, and by about 0.3 e at most, in perchlorates, where our DFT code's match a calculation with all the electrons."}, "notes": ["Sites are numbered by element in the order of the structure's list, and are given only where an element's atoms differ by 0.05 e or more.", "A Bader charge is not an oxidation state: in a salt it's usually smaller, and in an alloy it also counts how the atoms share the space.", "Our own script averages the atoms' charges, and gives any maximum of the density on a bond between two like atoms of a non-metal or metalloid to those atoms.", "Electrons between the atoms, as in an electride, count as an atom's unless the density has a maximum there.", "The remaining notes are on the crystal's structure and ground state.", "Without a U, r²SCAN can turn an insulating oxide or halide with moments into a metal.", "r²SCAN can give a metal moments that are too large, or that the real one lacks, and can choose the wrong order."], "values": {"mean_charges_e": {"Ba": 1.56, "Y": 2.24, "Cu": 1.11, "O": -1.23}, "charges_of_unlike_sites_e": {"Cu1": 1.07, "Cu2": 1.1, "Cu3": 1.12, "Cu4": 1.13, "O1": -1.16, "O2": -1.27, "O3": -1.27, "O4": -1.27, "O5": -1.28, "O6": -1.08, "O7": -1.25, "O8": -1.24}, "mean_basin_volumes_Å3": {"Ba": 22.0, "Y": 11.8, "Cu": 10.8, "O": 12.4}}, "structure": {"cell": {"a": 3.86, "b": 50.387, "c": 3.837}, "sites": [["Ba", "4i", 0, 0.0419, 0], ["Ba", "4i", 0, 0.1881, 0], ["Y", "4i", 0, 0.1152, 0], ["Cu", "2c", 0.5, 0, 0.5], ["Cu", "4j", 0, 0.27, 0.5], ["Cu", "4j", 0, 0.3518, 0.5], ["Cu", "4j", 0, 0.4182, 0.5], ["O", "2d", 0, 0, 0.5], ["O", "4i", 0, 0.3563, 0], ["O", "4i", 0, 0.4128, 0], ["O", "4j", 0, 0.0873, 0.5], ["O", "4j", 0, 0.1438, 0.5], ["O", "4j", 0, 0.2329, 0.5], ["O", "4j", 0, 0.3061, 0.5], ["O", "4j", 0, 0.4632, 0.5]], "relaxed_in": "r²SCAN", "starting_structure": "a calculated one from the Materials Project"}, "ground_state": {"method": "r²SCAN", "program": "our DFT code", "energy_above_hull_meV_per_atom": 4, "magnetic_order": "antiferromagnetic"}, "run_times": {"this_property": ["Our DFT code, r²SCAN single point with Bader charges (56 atoms, 162 k-points, spin-polarised): 6.0 min on 16 vCPUs (Intel Xeon)."]}}